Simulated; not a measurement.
{"subject": "Diffusion of one Pt adatom at a close-packed step of Fe(110)", "series": ["Adatoms at a close-packed step of Fe(110), in which the adatom changes", "Pt adatoms at a close-packed step of metals' bcc (110) faces, in which the substrate's metal changes"], "substrate": "The cell has Fe₈₀ and one adatom, in 9.91 × 10.70 Å at 90°, and is 24.0 Å high. It was cut from the bcc crystal (a = 2.861 Å in RPBE), with close-packed rows along x, and its lowest 40 atoms are held. The slab is the vicinal (5 4 1) face, whose straight steps have no kinks and lie only four or five rows apart. In RPBE the slab's moments of over 0.3 μB are all parallel. The clean slab was relaxed in each semilocal method, also from one random shake, which found nothing lower by over 0.02 eV. No other reconstruction was tried, whatever the real face does.", "method": {"RPBE": "Plane-wave PAW in the DFT code, with a cutoff of 420 eV (the middle of a smooth one), 3 × 3 k-points centred on Γ, Gaussian smearing of 0.15 eV extrapolated to zero, and a dipole correction. Spin is collinear, with a free moment. Each site and saddle is converged to 0.03 eV/Å on DFT's own forces, and each saddle's DFT curvature along its path is negative or nearly zero, unless a doubt says otherwise. Forces had an SCF tolerance of 1e-6 eV an atom, which is looser than the default. Each energy had the default, and the program's search for lower electronic states. In a magnetic slab that search keeps the order of the slab's moments.", "r²SCAN+rVV10": "Converged in the same way at its own lattice constant (-0.2%), with a cutoff of 570 eV. Its points began at RPBE's, and it had no search of its own for other sites or paths.", "search": "The learned potential PET-OMat-S v1.0.0, corrected to this case's 237 RPBE points, proposed the structures. From 20 unlike places it found 5 sites and traced 5 paths between sites, and 2 exchanges with one surface atom, of which DFT followed the lowest if it came within about 0.6 eV of the hops. Every energy here is DFT's, but which sites a saddle joins, and the stability of each point in other directions, rest on that corrected potential.", "left_out": "The energies have no zero-point or thermal part, and no spin–orbit coupling. The cell is neutral, and the surface has no defects but those named."}, "known_errors": ["Against 5 measured barriers along steps, r²SCAN+rVV10's median error is 35% (0.27 eV), and against 10 measured Ehrlich–Schwoebel barriers it is 0.15 eV (120% of their mean size), with 0.68 eV the worst. PBEsol's are 39% and 136%, and RPBE's 30% and 98%. Always guessing the median measured value would err by 18% and 0.05 eV (44%), so both miss our marks. It was noticed afterwards that one measured descent probably counts from a trap at the step's brink. Counted so, r²SCAN+rVV10's median error falls to 0.10 eV (85%), which still misses. Real steps have kinks, at which descent can be easier. On flat faces, mostly of metals, r²SCAN+rVV10's barriers have a median error of 26% against 87 measurements, which misses our mark of 20%.", "Against 26 measured adsorption energies of metal atoms, nearly all on metals, r²SCAN+rVV10's median error is 26% (0.53 eV; always guessing the measured median gives 15%), and it binds too strongly in 21. That misses our mark of 10%.", "A harder search from other starts, begun on another potential, was made for 7 random cases of this sort (1 slower one had not ended, and may do worse). It changed none of 27 barriers by over 0.03 eV, and 1 more had a value in only one of the searches. Rearranged structures are only met by chance, and it met one over 0.1 eV below the usual search's lowest in none of those cases.", "In 4 random cases at steps, one more layer with a finer k-mesh and more vacuum changed barriers by a mean of 0.02 eV (4% of their mean size) and at most 0.05 eV, and adsorption energies by a mean of 0.01 eV (1% or less of their mean size) and at most 0.01 eV. It changed one case's Ehrlich–Schwoebel barriers by more, from +0.09 to -0.06 eV by a hop, and from -0.07 to -0.16 by exchange. Wider terraces weren't tried. "], "meanings": "An adsorption energy is from the clean slab and the free atom, and is negative where the atom binds. The terrace's hop runs along the step, between the first and second rows behind the edge's own. A barrier for descending counts from the lowest site at the brink, or from the terrace's if the brink has none. An Ehrlich–Schwoebel barrier is the descent's saddle less that of the terrace's hop. In an exchange the adatom takes the place of an atom of the edge, and pushes it out to the step's foot. Exchange on the terrace and along the foot isn't covered, though on some (100) faces it is the terrace's easier move.", "energies_eV": {"barrier for hopping on the terrace": {"RPBE": 0.386, "r²SCAN+rVV10": 0.461}, "barrier for hopping along the step's foot": {"RPBE": 0.415, "r²SCAN+rVV10": 0.454}, "barrier for descending by exchange": {"RPBE": 0.314, "r²SCAN+rVV10": 0.242}, "Ehrlich–Schwoebel barrier, by exchange": {"RPBE": 0.046, "r²SCAN+rVV10": 0.011}, "energy at the step's foot, from the terrace": {"RPBE": -0.372, "r²SCAN+rVV10": -0.407}, "adsorption energy at the step's foot": {"RPBE": -5.731, "r²SCAN+rVV10": -7.021}}, "not_found": ["RPBE has no barrier for descending by a hop, as it didn't converge on a saddle at the top of the path."], "rates_per_second": {"about": "At 25, 100, 250 and 400 °C, for crossing one copy of that saddle from the site that its barrier counts from, by transition-state theory with no tunnelling or recrossing. Every method takes RPBE's prefactors, which treat the adatom alone, on a held slab, as a quantum harmonic oscillator. The prefactors haven't been checked against measurements, and an error of 0.1 eV in a barrier changes a rate 49-fold at 25 °C and 5.6-fold at 400 °C.", "hopping on the terrace": {"prefactor": "1.5e12, 1.5e12, 1.5e12, 1.5e12 (from vibrations of 1.4, 2.5 and 4.2 THz at the site, and 2.4 and 4.3 THz across the saddle)", "RPBE": "4.3e5, 8.9e6, 2.8e8, 1.9e9", "r²SCAN+rVV10": "2.3e4, 8.6e5, 5.3e7, 5.1e8"}, "hopping along the step's foot": {"prefactor": "1.6e12, 1.6e12, 1.6e12, 1.6e12 (from vibrations of 1.7, 2.7 and 3.5 THz at the site, and 2.9 and 3.5 THz across the saddle)", "RPBE": "1.5e5, 3.9e6, 1.6e8, 1.2e9", "r²SCAN+rVV10": "3.3e4, 1.2e6, 6.6e7, 6.2e8"}, "descending by exchange": {"prefactor": "1.5e12, 1.5e12, 1.5e12, 1.5e12 (assumed to be that for hopping on the terrace, so these rates may be tenfold off or more)", "RPBE": "7.2e6, 8.4e7, 1.4e9, 6.5e9", "r²SCAN+rVV10": "1.2e8, 7.8e8, 6.8e9, 2.2e10"}}, "sites_and_saddles_in_RPBE": {"terrace site": {"nearest_neighbours_A": "2 Fe at 2.42, 1 Fe at 2.64, 1 Fe at 2.66", "distance_beyond_the_edge's_row_A": -3.49, "height_over_the_edge's_row_A": 1.89, "most_displaced_atom_of_the_slab": "Fe, by 0.13 Å", "adatom's_Bader_charge_e": -0.69, "adatom's_Hirshfeld_moment_muB_along_the_top_layer's": 0.69, "change_in_the_work_function_eV": -0.07, "atoms_around_the_adatom_A": "Pt 0.00 0.00 0.00; Fe 0.90 0.89 -2.07; Fe -0.87 -1.62 -1.58; Fe -1.63 0.80 -1.92; Fe 1.64 -1.48 -1.49; Fe -0.01 -0.71 -3.80; Fe 0.00 3.15 -2.40; Fe -3.32 -1.52 -1.57; Fe 3.33 0.81 -2.02; Fe 0.11 -3.85 -1.19"}, "saddle on the terrace": {"energy_over_the_terrace_site_eV": 0.386, "nearest_neighbours_A": "2 Fe at 2.38", "distance_beyond_the_edge's_row_A": -3.48, "height_over_the_edge's_row_A": 1.94, "most_displaced_atom_of_the_slab": "Fe, by 0.16 Å", "adatom's_Bader_charge_e": -0.66, "adatom's_Hirshfeld_moment_muB_along_the_top_layer's": 0.71, "change_in_the_work_function_eV": -0.06, "adatom's_rough_share_of_the_motion_along_the_path": 0.92, "atoms_around_the_adatom_A": "Pt 0.00 0.00 0.00; Fe -0.47 0.88 -2.16; Fe 0.49 -1.64 -1.66; Fe -1.98 -1.47 -1.51; Fe 1.99 0.78 -1.95; Fe -2.93 0.82 -2.06; Fe 2.94 -1.54 -1.60; Fe 1.23 -0.70 -3.85; Fe -1.26 -0.71 -3.85; Fe 1.21 3.11 -2.46; Fe -1.10 -3.80 -1.27"}, "site at the brink": {"energy_over_the_terrace_site_eV": 0.117, "nearest_neighbours_A": "2 Fe at 2.43, 1 Fe at 2.63, 1 Fe at 2.69", "distance_beyond_the_edge's_row_A": -1.04, "height_over_the_edge's_row_A": 1.86, "most_displaced_atom_of_the_slab": "Fe, by 0.18 Å", "adatom's_Bader_charge_e": -0.71, "adatom's_Hirshfeld_moment_muB_along_the_top_layer's": 0.63, "change_in_the_work_function_eV": 0.03, "atoms_around_the_adatom_A": "Pt 0.00 0.00 0.00; Fe 0.81 1.00 -2.06; Fe -0.87 -1.55 -1.66; Fe 1.66 -1.33 -1.56; Fe -1.69 0.87 -1.90; Fe -0.08 -0.60 -3.80; Fe 3.26 0.91 -2.00; Fe -3.30 -1.41 -1.64; Fe -0.09 3.24 -2.46"}, "saddle of the descent by exchange": {"energy_over_the_terrace_site_eV": 0.432, "nearest_neighbours_A": "1 Fe at 2.45, 1 Fe at 2.51, 1 Fe at 2.54, 1 Fe at 2.62", "distance_beyond_the_edge's_row_A": -0.8, "height_over_the_edge's_row_A": 1.62, "most_displaced_atom_of_the_slab": "Fe, by 0.98 Å, with its neighbours 1 Fe at 2.31, 1 Pt at 2.45, 1 Fe at 2.48, 1 Fe at 2.58, 1 Fe at 2.65 Å", "adatom's_Bader_charge_e": -0.76, "adatom's_Hirshfeld_moment_muB_along_the_top_layer's": 0.64, "change_in_the_work_function_eV": 0.04, "adatom's_rough_share_of_the_motion_along_the_path": 0.26, "atoms_around_the_adatom_A": "Pt 0.00 0.00 0.00; Fe -0.49 -2.05 -1.25; Fe 1.13 1.30 -1.83; Fe -1.40 1.14 -1.79; Fe 1.95 -1.04 -1.41; Fe -2.87 -1.09 -1.45; Fe 0.20 -0.34 -3.54; Fe 3.56 1.19 -1.81"}, "site at the step's foot": {"energy_over_the_terrace_site_eV": -0.372, "nearest_neighbours_A": "1 Fe at 2.48, 1 Fe at 2.54, 1 Fe at 2.56, 1 Fe at 2.68, 1 Fe at 2.75, 1 Fe at 2.88", "distance_beyond_the_edge's_row_A": 2.32, "height_over_the_edge's_row_A": 0.03, "most_displaced_atom_of_the_slab": "Fe, by 0.13 Å", "adatom's_Bader_charge_e": -0.76, "adatom's_Hirshfeld_moment_muB_along_the_top_layer's": 0.64, "change_in_the_work_function_eV": 0.07, "atoms_around_the_adatom_A": "Pt 0.00 0.00 0.00; Fe 0.67 0.78 -2.26; Fe -1.02 -1.59 -1.70; Fe -0.90 2.36 -0.42; Fe 1.49 -1.52 -1.63; Fe 1.59 2.20 -0.46; Fe -1.85 0.74 -2.09; Fe 3.13 0.75 -2.16; Fe -0.17 -0.77 -3.95; Fe -0.14 3.07 -2.64; Fe -0.14 -3.85 -1.26; Fe -3.36 2.29 -0.44; Fe -3.47 -1.53 -1.67"}, "saddle along the step's foot": {"energy_over_the_terrace_site_eV": 0.043, "nearest_neighbours_A": "1 Fe at 2.46, 1 Fe at 2.47, 1 Fe at 2.49, 1 Fe at 2.88", "distance_beyond_the_edge's_row_A": 2.29, "height_over_the_edge's_row_A": 0.1, "most_displaced_atom_of_the_slab": "Fe, by 0.17 Å", "adatom's_Bader_charge_e": -0.73, "adatom's_Hirshfeld_moment_muB_along_the_top_layer's": 0.6, "change_in_the_work_function_eV": 0.07, "adatom's_rough_share_of_the_motion_along_the_path": 0.88, "atoms_around_the_adatom_A": "Pt 0.00 0.00 0.00; Fe 0.21 -1.65 -1.82; Fe 0.36 2.39 -0.49; Fe -0.70 0.73 -2.28; Fe 1.79 0.69 -2.14; Fe -2.11 2.15 -0.49; Fe -2.26 -1.55 -1.68; Fe 2.67 -1.59 -1.71; Fe 2.81 2.24 -0.49; Fe -3.17 0.71 -2.23; Fe 1.06 3.02 -2.71"}}, "clean_surface": {"work_function_eV": {"RPBE": 4.31, "r²SCAN+rVV10": 4.61}, "largest_Hirshfeld_moment_of_an_atom_muB": {"RPBE": 3.01, "r²SCAN+rVV10": 3.13}}, "free_atom": {"moment_muB": {"RPBE": 2.0, "r²SCAN+rVV10": 2.0}}, "run_times": ["r²SCAN+rVV10 relaxation of a bulk metal in the DFT code (1 atoms): 10 s on 8 vCPUs (AMD EPYC).", "r²SCAN+rVV10 relaxation of a clean slab (80 atoms): 50 s on one H100.", "RPBE relaxation of a bulk metal in the DFT code (1 atoms): 7 s on 8 vCPUs (AMD EPYC).", "RPBE relaxation of a clean slab, 2 runs (80 atoms): 13 to 34 s each on one H100.", "search for sites and paths on the learned potential PET-OMat-S v1.0.0 (81 atoms): 432 s on 8 vCPUs (Intel Xeon).", "RPBE single points that steer the search in the DFT code, 12 runs (81 atoms): 13 to 19 s each on one H100.", "search for sites and paths on the learned potential PET-OMat-S v1.0.0, corrected to the DFT points so far, 3 runs (81 atoms): 328 to 845 s each on 16 vCPUs (AMD EPYC, Intel Xeon).", "search for sites and paths on the learned potential PET-OMat-S v1.0.0, corrected to the DFT points so far, 9 runs (81 atoms): 388 to 3,296 s each on 8 vCPUs (AMD EPYC, Intel Xeon).", "RPBE points that settle a minimum, and its search for lower states, in the DFT code, 10 runs (81 atoms): 28 to 120 s each on one H100.", "RPBE points that settle a saddle, and its search for lower states, in the DFT code, 19 runs (81 atoms): 36 to 158 s each on one H100.", "RPBE single point of a clean slab, with the search for lower states, in the DFT code (80 atoms): 22 s on one H100.", "RPBE states of a free atom in the DFT code (1 atoms): 24 s on 8 vCPUs (AMD EPYC).", "RPBE single points for the adatom's vibrations in the DFT code, 4 runs (81 atoms): 34 to 42 s each on one H100.", "r²SCAN+rVV10 single point of a clean slab, with the search for lower states, in the DFT code (80 atoms): 34 s on one H100.", "r²SCAN+rVV10 states of a free atom in the DFT code (1 atoms): 323 s on 8 vCPUs (AMD EPYC).", "r²SCAN+rVV10 points that settle a minimum, and its search for lower states, in the DFT code, 3 runs (81 atoms): 59 to 136 s each on one H100.", "r²SCAN+rVV10 points that settle a saddle, and its search for lower states, in the DFT code, 3 runs (81 atoms): 68 to 160 s each on one H100."]}